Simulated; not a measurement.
{"formula": "Bi2Se3", "space_group": "R-3m", "property": "sound speeds, the Debye temperature, and rough estimates of the thermal conductivity", "method": {"name": "Christoffel's equation for sound, starting from the crystal as relaxed in RPBE", "program": "dft", "in_general": "The elastic constants, from strained cells in the ground state's own method, give the speeds and the Debye temperature. Cahill's model gives the conductivity of a glass, and Slack's formula a rough one for the crystal, with no scattering calculated and the anharmonicity guessed from Poisson's ratio. In our test on 51 measured crystals, with r²SCAN's elastic constants, Slack's was typically off by a factor of 2.6, either way. The ground state's own program gives the stresses. Our own scripts fit the elastic constants to them, and apply the published formulas."}, "caution": "Some of these results are doubtful; see the notes after them.", "values": {"longitudinal_sound_speed_of_a_polycrystal_in_km/s": null, "shear_sound_speed_of_a_polycrystal_in_km/s": null, "Debye_mean_of_the_sound_speeds_in_km/s": null, "highest_sound_speed_in_any_direction_in_km/s": null, "lowest_sound_speed_in_any_direction_in_km/s": null, "acoustic_impedance_of_a_polycrystal_in_MRayl": null, "Debye_temperature_from_the_elastic_constants_in_K": null, "least_lattice_thermal_conductivity_at_300_K_by_Cahill's_model_in_W/(m_K)": null, "lattice_thermal_conductivity_at_300_K_by_Slack's_formula_in_W/(m_K)": null}, "structure": {"cell": {"a": 4.233, "c": 36.234}, "sites": [["Bi", "6c", 0, 0, 0.3877], ["Se", "3a", 0, 0, 0], ["Se", "6c", 0, 0, 0.2359]], "relaxed_in": "RPBE", "starting_structure": "a measured one from the Crystallography Open Database"}, "notes_on_the_results": {"notes": ["Sound, from the elastic constants by the DFT code's RPBE: there are no speeds to give.", "Elastic constants in GPa (atoms relaxed under strains of about 1%, x along a and y in the plane of a and b): C₁₁ = 52.5, C₁₂ = 12.6, C₁₃ = 0.5, C₃₃ = 1.6, C₄₄ = 0.1, C₁₄ = −0.2.", "Hill's mean would give a bulk modulus of 8.2 GPa and a shear modulus of 5.3 GPa. Those may be far off, and don't count as results, since the strain ε₄ costs too little to tell whether the crystal is mechanically stable."], "on_the_method": {"caveats": ["Its layers, chains or molecules are all but unbound in this functional, so its volume probably depends on where the relaxation stopped."]}}, "run_times": {"this_calculation": ["RPBE relaxation in a fixed cell for the elastic constants, 4 runs (5 atoms, 392 k-points): from 15 s to 43 s (both of those: 4 steps) on 16 vCPUs (Intel Xeon), summing to 1.9 min.", "RPBE relaxation in a fixed cell for the elastic constants (5 atoms, 392 k-points, 1 step): 6 s on 4 vCPUs (Intel Xeon).", "RPBE single point for the elastic constants (5 atoms, 392 k-points): 5 s on 4 vCPUs (Intel Xeon).", "Together these used 31 vCPU-minutes."]}}